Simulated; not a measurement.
{"formula": "SrEuTl2", "space_group": "P4/mmm", "property": "Bader charges", "method": {"name": "r²SCAN, with Bader's analysis of the density", "program": "our DFT code", "known_error": "In our tests on over 100 crystals, our DFT code's and VASP's mean charges of an element differed by 0.01 e in the median, and by about 0.3 e at most, in perchlorates, where our DFT code's match a calculation with all the electrons."}, "notes": ["A Bader charge is not an oxidation state: in a salt it's usually smaller, and in an alloy it also counts how the atoms share the space.", "Our own script averages the atoms' charges, and gives any maximum of the density on a bond between two like atoms of a non-metal or metalloid to those atoms.", "Electrons between the atoms, as in an electride, count as an atom's unless the density has a maximum there.", "The values leave out spin–orbit coupling.", "The remaining notes are on the crystal's structure and ground state.", "r²SCAN puts Eu's filled 4f levels too high, which narrows the gap of a compound of divalent Eu or closes it, and its volume can be 5% too small.", "r²SCAN can choose the wrong magnetic order in a metal."], "structure": {"cell": {"a": 4.018, "c": 8.005}, "sites": [["Sr", "1a", 0, 0, 0], ["Eu", "1b", 0, 0, 0.5], ["Tl", "2h", 0.5, 0.5, 0.2637]], "relaxed_in": "r²SCAN", "starting_structure": "a calculated one from the Open Quantum Materials Database"}, "values": {"mean_charges_e": {"Sr": 1.3, "Eu": 1.19, "Tl": -1.24}, "mean_basin_volumes_Å3": {"Sr": 22.1, "Eu": 23.2, "Tl": 42.0}}, "ground_state": {"method": "r²SCAN", "program": "our DFT code", "energy_above_hull_meV_per_atom": 0, "magnetic_order": "antiferromagnetic"}, "run_times": {"this_property": ["Our DFT code, r²SCAN single point with Bader charges (8 atoms, 864 k-points, spin-polarised): 71 s on 16 vCPUs (Intel Xeon)."]}}